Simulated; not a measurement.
{"formula": "ZnTaO3F", "space_group": "P-1", "property": "point defect", "of": {"defect": "interstitial H"}, "method": {"name": "r²SCAN supercell at one k-point, searched from several starting structures in PBEsol, corrected for its size, and set against HSE06's band edges", "program": "VASP 6.6.1, with our DFT code for the band edges and the permittivity, and pydefect 0.10.1 for the correction", "known_error": "Hydrogen's levels were 0.07 eV from measured ones on average in eight semiconductors, though in wide gaps it came out deep where a shallow state is also seen; formation energies were 0.5 eV off for Schottky and Frenkel pairs, nearly all in halides, and a like calculation of neutral oxygen vacancies was 0.8 eV off."}, "notes": ["Charges from +1 to −1 were calculated, in a supercell of 72 atoms whose images lie 9.9 Å apart. There, at one mean-value k-point, away from Γ, VASP relaxed eleven defect structures with PBEsol, and then, with r²SCAN, the best at each charge that the defect held. A relaxation stops, often at its first step in the second functional, once it is predicted to gain under 4 meV more in the first or 8 meV in the second, and that gain is counted. One that runs out of steps may have up to 50 meV left. The size correction (after Kumagai and Oba) uses a static permittivity of 8.0 to 17.6 by axis.", "Only its likeliest places were calculated, so a lower one may have been missed. Only the nearest neighbours are listed, so longer bonds may be left out. In such a compound of Ta, HSE06's gap may be too wide as well as too narrow, and the levels' depths err with it. The edges' error also passes into the formation energies of charged states, and of those with a shallow or localised carrier.", "The remaining notes are on the crystal's structure and ground state.", "In a wide-gap oxide of Ti, V, Nb, Ta, Mo or W, the gap in r²SCAN is typically 0 to 15% below the measured edge of absorption, by our tests."], "values": {"host_band_gap_eV": 5.98, "stable_charges": [1, -1], "transition_levels": [{"charges": "+1/-1", "above_valence_band_eV": 4.39, "below_conduction_band_eV": 1.59}], "formation_energy_with_fermi_level_at_valence_band_top_eV": {"+1": -2.52, "0": 2.41, "-1": 6.26}, "formation_energy_with_fermi_level_in_mid_gap_eV": 0.47, "growth_for_these_energies": {"favours_the_defect": "most", "chemical_potentials_from_elements_at_0_K_eV": {"H": -0.71}, "in_equilibrium_with": ["H₂ gas at 1000 K and 1 bar"]}}, "structure": {"cell": {"a": 3.788, "b": 6.655, "c": 6.503, "alpha": 69.05, "beta": 88.51, "gamma": 87.3}, "sites": [["Zn", "2i", 0.1253, 0.3488, 0.2076], ["Ta", "2i", 0.2494, 0.1603, 0.7856], ["O", "2i", 0.212, 0.384, 0.9021], ["O", "2i", 0.2431, 0.3097, 0.4955], ["O", "2i", 0.2504, 0.9191, 0.1417], ["F", "2i", 0.2679, 0.8665, 0.739]], "relaxed_in": "r²SCAN", "starting_structure": "a calculated one from the Open Quantum Materials Database"}, "ground_state": {"method": "r²SCAN", "program": "our DFT code", "energy_above_hull_meV_per_atom": 33, "magnetic_order": "none"}, "notes_on_the_results": {"notes": ["Aligned by the mean electrostatic potential, HSE06's valence-band top lies 0.87 eV below r²SCAN's, and its conduction-band bottom 0.38 eV above r²SCAN's, whose gap is 4.72 eV with the supercell's settings. These values leave out spin–orbit coupling, which narrows the ground state's gap by 0.02 eV. Unless it is said below, a deep level stays put while those edges move, so its depth changes by that edge's shift.", "The level (+1/−1) takes more than one electron at once (negative U), and there the charge 0 lies 0.54 eV higher.", "At a charge of +1, it has 1 O at 1.04 Å. At a charge of −1, it has 1 Zn at 1.72 Å and 1 Ta at 1.84 Å.", "H₂ is taken as no richer than at 1000 K and 1 bar, and all else is at 0 K. Steam and hydrogen's other gaseous compounds are counted only as solids at 0 K, so in a crystal that hydrogen reduces easily the true formation energy is higher. With the Fermi level less than 2.52 eV above the valence-band top its energy is below zero, so it would form until it had pushed the Fermi level back."]}, "run_times": {"this_property": ["Our DFT code, r²SCAN single point (12 atoms, 54 k-points): 10 s on 4 vCPUs (AMD EPYC).", "Our DFT code, HSE06 single point with band energies (12 atoms, 45 k-points, bands at 8 k-points): 94 s on 16 vCPUs (AMD EPYC).", "Our DFT code, r²SCAN single point with band energies (12 atoms, 128 k-points, bands at 4 k-points): 14 s on 4 vCPUs (AMD EPYC).", "Our DFT code, r²SCAN DFPT Γ-point phonons, permittivity and Born charges with their ground state (12 atoms, 54 k-points, further k-points of its own for the field's response): 24 s on 16 vCPUs (AMD EPYC).", "pydefect, finite-size charge corrections, 11 runs: 2 to 3 s each on 4 vCPUs, summing to 24 s.", "Its runs, timed or not, include those on the perfect crystal, and any on an element, but not those behind its hull of competing phases."]}}